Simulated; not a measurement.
{"formula": "Ba3ZrNb5O12", "space_group": "P4/nmm", "property": "electric field gradients and quadrupole couplings", "method": {"name": "r²SCAN", "program": "dft", "known_error": "In our tests on 74 crystals, 83 quadrupole couplings of various elements lay typically 10% from the measured ones, and within 25% four times in five, though small ones can be far off."}, "notes": ["The gradients are for atoms at rest. Vzz is the tensor's principal value of largest size. A coupling is the size of eQVzz/h, for the isotope's tabulated quadrupole moment Q (Stone, IAEA, INDC(NDS)-0833, 2021). A site's number counts its element's sites in the structure's order."], "values": {"sites": {"Ba1": {"Vzz_1e21_V_per_m2": -0.08, "asymmetry": 0.0, "isotope": "137Ba", "quadrupole_coupling_size_MHz": 0.432, "highest_NQR_line_MHz": 0.216}, "Ba2": {"Vzz_1e21_V_per_m2": 0.45, "asymmetry": 0.27, "isotope": "137Ba", "quadrupole_coupling_size_MHz": 2.57, "highest_NQR_line_MHz": 1.3}, "Zr": {"Vzz_1e21_V_per_m2": -5.34, "asymmetry": 0.0, "isotope": "91Zr", "quadrupole_coupling_size_MHz": 22.7, "highest_NQR_line_MHz": 6.82}, "Nb1": {"Vzz_1e21_V_per_m2": -8.92, "asymmetry": 0.0, "Vzz_axis": "along c (towards a neighbouring O)", "isotope": "93Nb", "quadrupole_coupling_size_MHz": 69.0, "highest_NQR_line_MHz": 11.5}, "Nb2": {"Vzz_1e21_V_per_m2": -6.6, "asymmetry": 0.0, "Vzz_axis": "along c (towards a neighbouring O)", "isotope": "93Nb", "quadrupole_coupling_size_MHz": 51.1, "highest_NQR_line_MHz": 8.51}, "Nb3": {"Vzz_1e21_V_per_m2": -3.01, "asymmetry": 0.0, "Vzz_axis": "along c (towards a neighbouring O)", "isotope": "93Nb", "quadrupole_coupling_size_MHz": 23.3, "highest_NQR_line_MHz": 3.88}, "Nb4": {"Vzz_1e21_V_per_m2": -17.0, "asymmetry": 0.27, "Vzz_axis": "at right angles to c", "isotope": "93Nb", "quadrupole_coupling_size_MHz": 132, "highest_NQR_line_MHz": 21.8}, "O1": {"Vzz_1e21_V_per_m2": -1.48, "asymmetry": 0.0, "isotope": "17O", "quadrupole_coupling_size_MHz": 0.914, "highest_NQR_line_MHz": 0.274}, "O2": {"Vzz_1e21_V_per_m2": 0.48, "asymmetry": 0.0, "isotope": "17O", "quadrupole_coupling_size_MHz": 0.296, "highest_NQR_line_MHz": 0.089}, "O3": {"Vzz_1e21_V_per_m2": 0.76, "asymmetry": 0.0, "isotope": "17O", "quadrupole_coupling_size_MHz": 0.468, "highest_NQR_line_MHz": 0.14}, "O4": {"Vzz_1e21_V_per_m2": -0.13, "asymmetry": 0.0, "isotope": "17O", "quadrupole_coupling_size_MHz": 0.081, "highest_NQR_line_MHz": 0.024}, "O5": {"Vzz_1e21_V_per_m2": 0.98, "asymmetry": 0.03, "isotope": "17O", "quadrupole_coupling_size_MHz": 0.608, "highest_NQR_line_MHz": 0.182}, "O6": {"Vzz_1e21_V_per_m2": -0.84, "asymmetry": 0.56, "isotope": "17O", "quadrupole_coupling_size_MHz": 0.521, "highest_NQR_line_MHz": 0.148}}}, "structure": {"origin_choice": 2, "cell": {"a": 5.917, "c": 16.455}, "sites": [["Ba", "2a", 0.75, 0.25, 0], ["Ba", "4f", 0.75, 0.25, 0.2542], ["Zr", "2c", 0.25, 0.25, 0.1265], ["Nb", "2c", 0.25, 0.25, 0.3792], ["Nb", "2c", 0.25, 0.25, 0.6211], ["Nb", "2c", 0.25, 0.25, 0.873], ["Nb", "4e", 0, 0, 0.5], ["O", "2b", 0.75, 0.25, 0.5], ["O", "2c", 0.25, 0.25, 0.2494], ["O", "2c", 0.25, 0.25, 0.7542], ["O", "2c", 0.25, 0.25, 0.9966], ["O", "8j", 0, 0, 0.6286], ["O", "8j", 0.0057, 0.0057, 0.876]], "relaxed_in": "r²SCAN", "starting_structure": "a calculated one from the Materials Project"}, "ground_state": {"method": "r²SCAN", "program": "dft", "energy_above_hull_meV_per_atom": 4, "magnetic_order": "none"}, "notes_on_the_results": {"notes": ["By Löwdin's projections, Nb1's d orbitals hold 3.65 electrons, and dxy + dx²−y² − (dxz + dyz)/2 − dz² is −0.55, with z along the axis of Vzz; Nb2's d orbitals hold 3.68 electrons, and dxy + dx²−y² − (dxz + dyz)/2 − dz² is −0.57, with z along the axis of Vzz; Nb4's d orbitals hold 3.88 electrons, and dxy + dx²−y² − (dxz + dyz)/2 − dz² is −0.95, with z along the axis of Vzz. These counts move charge from anions to cations, so they compare only between sites with like neighbours, and to about 0.03 electron. A positive imbalance makes Vzz more positive, but uneven p orbitals, which aren't counted, often outweigh it.", "At Ba1, Ba2, Zr, O1, O2, O3, O4, O5 and O6, a coarser mesh of k-points may change the gradient by up to a quarter, or by 0.04 × 10²¹ V/m² where it is small."]}, "run_times": {"this_property": ["r²SCAN single point with electric field gradients, 2 runs (42 atoms): 24 s (100 k-points) and 27 s (196 k-points) on 16 vCPUs (Intel Xeon).", "r²SCAN single point (42 atoms, 144 k-points): 62 s on 16 vCPUs (Intel Xeon).", "Together these used 30 vCPU-minutes."]}}